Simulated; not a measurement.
{"formula": "HgZn2NpO6", "space_group": "P-1", "property": "Mössbauer parameters", "of": {"nucleus": "237Np"}, "method": {"name": "r²SCAN", "program": "dft", "known_error": "In our tests its isomer shifts missed 6 measured ones by 6 mm/s on average, of a range of 92."}, "notes": ["The parameters are for atoms at rest. They are calculated with harder PAW data than usual. Velocities are for the γ ray of 59.54 keV. The coupling is eQVzz, for the ground level's tabulated quadrupole moment Q of +3886 mb (Stone, IAEA, INDC(NDS)-0833, 2021).", "The isomer shift is against NpAl₂, from the density at the nucleus by a straight line that is fitted to the measured shifts of 6 sites. So few sites, of which only one is in a metal, make the known error itself unsure. The one of Np(VI) was missed by 16 mm/s when it was left out of the fit. We haven't compared this nucleus's calculated couplings with measured ones.", "Spin–orbit coupling is left out, which can move the gradients at and beside Hg and Np. In our tests it moved some heavy elements' by next to nothing, and Bi's in Bi₂Se₃ by over half.", "The gradients are those of the magnetic state, whose order, uneven filling of the orbitals or slight distortion can give a site a gradient or an asymmetry that the structure's symmetry forbids.", "The line was fitted to shifts from −57 to +35 mm/s, so one outside that range may be further off.", "The remaining notes are on the crystal's structure and ground state.", "A partly filled 5f shell has several states in r²SCAN, and a calculation can end in one that is up to 0.1 eV per atom above the lowest, with another gap and another ranking of the magnetic orders.", "The ground state's moments on neptunium are the spins alone, without the orbital moments that spin–orbit coupling brings. The real moments on neptunium, and their order, may be quite different, or they may vanish.", "r²SCAN puts the filled 5f levels of neptunium too high and the empty ones too low, so the real gap may be much wider than r²SCAN's, as it was by 1.5 to 2 eV in our tests of three dioxides.", "With spin–orbit coupling a gap in r²SCAN is usually too narrow, so it needn't be nearer the real one than the gap without.", "r²SCAN can choose the wrong magnetic order, or give one to a crystal that really has none."], "values": {"sites": {"Np": {"isomer_shift_mm_per_s": -59, "quadrupole_coupling_mm_per_s": null}}}, "structure": {"cell": {"a": 5.533, "b": 5.758, "c": 5.817, "alpha": 118.57, "beta": 97.33, "gamma": 108.33}, "sites": [["Hg", "1a", 0, 0, 0], ["Zn", "2i", 0.1691, 0.4958, 0.7159], ["Np", "1f", 0.5, 0, 0.5], ["O", "2i", 0.2268, 0.6349, 0.4661], ["O", "2i", 0.2384, 0.8304, 0.078], ["O", "2i", 0.3016, 0.2182, 0.6774]], "relaxed_in": "r²SCAN", "starting_structure": "a calculated one from the Alexandria database"}, "ground_state": {"method": "r²SCAN", "program": "dft", "energy_above_hull_meV_per_atom": 24, "magnetic_order": "antiferromagnetic"}, "notes_on_the_results": {"notes": ["At Np the calculation gives a quadrupole coupling eQVzz of +55.89 mm/s, from Vzz = +28.6 at 18° to its shortest bond (to O) and η = 0.84, with Vzz in 10²¹ V/m².", "No quadrupole coupling is given as a value, since the f shell may be partly filled, and this calculation can't be relied on for which of its orbitals are filled.", "No hyperfine field is given, since at Np it usually comes mostly from the 5f electrons' orbital moment, which needs spin–orbit coupling."]}, "run_times": {"this_property": ["r²SCAN single point with electric field gradients (20 atoms, 147 k-points, spin-polarised, 800 eV cutoff): 2.9 min on 16 vCPUs (Intel Xeon)."]}}